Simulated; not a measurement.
{"formula": "YTaO4", "space_group": "I4_1/a", "property": "point defect", "of": {"defect": "interstitial Y"}, "method": {"name": "r²SCAN supercell at one k-point, searched from several starting structures in PBEsol, corrected for its size, and set against HSE06's band edges", "program": "VASP 6.6.1, with our DFT code for the band edges and the permittivity, and pydefect 0.10.1 for the correction"}, "notes": ["Charges from +3 to −3 were calculated, in a supercell of 60 atoms whose images lie 9.9 Å apart. There, at one mean-value k-point, away from Γ, VASP relaxed 17 defect structures with PBEsol, and then, with r²SCAN, the best at each charge that the defect held. A relaxation stops, often at its first step in the second functional, once it is predicted to gain under 4 meV more in the first or 8 meV in the second, and that gain is counted. One that runs out of steps may have up to 50 meV left. The size correction (after Kumagai and Oba) uses a static permittivity of 15 to 21 by axis.", "The remaining notes are on the crystal's structure and ground state.", "In a wide-gap oxide of Ti, V, Nb, Ta, Mo or W, the gap in r²SCAN is typically 0 to 15% below the measured edge of absorption, by our tests."], "caution": "Some of these results are doubtful; see the notes after them.", "values": {"host_band_gap_eV": 6.06, "stable_charges": [3, 2, 1, 0], "further_charges_may_be_stable": true, "transition_levels": [{"charges": "+3/+2", "above_valence_band_eV": 3.98, "below_conduction_band_eV": 2.07}, {"charges": "+2/+1", "above_valence_band_eV": 4.24, "below_conduction_band_eV": 1.81}, {"charges": "+1/0", "above_valence_band_eV": 4.56, "below_conduction_band_eV": 1.5}], "formation_energy_with_fermi_level_at_valence_band_top_eV": {"+3": -5.76, "+2": -1.77, "+1": 2.47, "0": 7.03}, "formation_energy_with_fermi_level_in_mid_gap_eV": 3.32, "growth_for_these_energies": {"favours_the_defect": "most", "chemical_potentials_from_elements_at_0_K_eV": {"Y": -2.9}, "in_equilibrium_with": ["elemental Ta", "solid Y₃TaO₇ from the Materials Project"]}, "opposite_growth": {"chemical_potentials_from_elements_at_0_K_eV": {"Y": -8.76}, "in_equilibrium_with": ["O₂ gas at 1000 K and 1 bar", "solid YTa₃O₉ from the Materials Project"], "adds_to_formation_energy_eV": 5.86}, "unpaired_electrons": {"+3": 0, "+2": 1, "+1": 0, "0": 1}, "capture_of_a_carrier": {"charge_before": 2, "captures": "hole", "zero_phonon_line_eV": 3.99, "relaxation_energy_eV": 0.62, "mean_phonon_energy_meV": 63, "huang_rhys_factor": null, "classical_barrier_to_nonradiative_capture_eV": 4.58, "emission_peak_if_radiative_eV": 3.37, "emission_width_at_300_K_eV": 0.51}}, "structure": {"origin_choice": 2, "cell": {"a": 5.198, "c": 10.96}, "sites": [["Y", "4a", 0, 0.25, 0.125], ["Ta", "4b", 0, 0.25, 0.625], ["O", "16f", 0.1793, 0.0015, 0.7156]], "relaxed_in": "r²SCAN", "starting_structure": "a guess, made by putting other elements into another crystal's structure, and relaxing or resizing it with learned potentials"}, "ground_state": {"method": "r²SCAN", "program": "our DFT code", "energy_above_hull_meV_per_atom": 15, "magnetic_order": "none"}, "notes_on_the_results": {"notes": ["Aligned by the mean electrostatic potential, HSE06's valence-band top lies 0.71 eV below r²SCAN's, and its conduction-band bottom 0.40 eV above r²SCAN's, whose gap is 4.94 eV with the supercell's settings. These values leave out spin–orbit coupling, which narrows the ground state's gap by 0.02 eV. Unless it is said below, a deep level stays put while those edges move, so its depth changes by that edge's shift.", "At a charge of +3, it has 6 O at 2.13 to 2.20 Å. At a charge of +2, with one unpaired electron and 64% of the atoms' spin on one Y and two Ta, it has 6 O at 2.17 to 2.26 Å. At a charge of +1, it has 8 O at 2.22 to 2.68 Å. At a charge of 0, with one unpaired electron and 56% of the atoms' spin on one Ta, it has 6 O at 2.27 to 2.31 Å. At a charge of −1, with two unpaired electrons and 75% of the atoms' spin on three Ta, it has 6 O at 2.30 Å.", "From its element at 0 K, whatever else that would form, it costs 2.90 eV less.", "At a charge of +2 the defect can capture a hole from the valence-band top, which frees 3.99 eV. The atoms then move, by 3.9 amu^½ Å in mass-weighted distance, and give 0.62 eV to phonons, so the emission peaks at 3.37 eV. Of that relaxation, 0.36 eV is the correction for the cell's size, mostly for the ions' polarisation beyond it. The motion and its forces are only those within the cell. By the forces that set off that motion, the phonons' mean energy is 63 meV, and so the Huang–Rhys factor is 9.8. That makes the band 0.47 eV wide at half its height in the cold, and 0.51 eV at 300 K. The two states' parabolas cross 4.6 eV up, which is the classical barrier to capture without light. Any error in HSE06's gap passes into these energies. Stiff modes rule the phonons' mean energy, and far softer ones the atoms' motion, so that Huang–Rhys factor can't be trusted. The hole is taken from its band's edge, though by this method it first traps itself in this crystal, by 0.48 eV, which would lower the zero-phonon line by as much. In our tests in GaN, this method's emission peaks were 0.15 to 0.9 eV too low.", "The spin isn't settled, since with no unpaired electrons the charge of −1 lies only about 0.02 eV higher than with two.", "At a charge of −1, but for the move of the conduction-band bottom to HSE06's, electrons are bound hardly more deeply than in the perfect crystal, if at all, and may lie on the host. So that charge isn't counted. Whether a charge more negative than 0 is stable isn't known, since that turns on an energy that this method can't give.", "These numbers aren't settled, and are only for information. With the Fermi level at the valence-band top, the formation energy came out at 12.09 eV at a charge of −1, 17.34 eV at −2 and 23.15 eV at −3. Counted from the valence-band top, the runs put the level (0/−1) at 5.06 eV, the level (−1/−2) at 5.25 eV and the level (−2/−3) at 5.82 eV.", "O₂ is taken as no richer than at 1000 K and 1 bar, and all else is at 0 K. With the Fermi level less than 1.92 eV above the valence-band top its energy is below zero, so it would form until it had pushed the Fermi level back.", "The size correction reaches 1.7 eV, so the energy at a charge of +3 is less sure. Each charge's spin was chosen at a k-point that splits degenerate levels, and in PBEsol unless another came close there, so a higher one may be the true one. Only its likeliest places were calculated, so a lower one may have been missed. Only the nearest neighbours are listed, so longer bonds may be left out. Where Y has a partly filled d shell, its levels are less sure, since r²SCAN misplaces such a shell. In such a compound of Ta, HSE06's gap may be too wide as well as too narrow, and the levels' depths err with it. The edges' error also passes into the formation energies of charged states, and of those with a shallow or localised carrier.", "The remaining notes are on the crystal's structure and ground state.", "The crystal lies 15 meV per atom above another structure of this formula, a measured one (COD 1535553) in space group P2/c."], "on_the_method": {"known_error": "This sort of defect wasn't checked systematically, but donors' levels deeper than 0.1 eV were 0.4 eV from measured ones on average, and anion vacancies' 0.6 eV; formation energies were 0.5 eV off for Schottky and Frenkel pairs, nearly all in halides, and a like calculation of neutral oxygen vacancies was 0.8 eV off."}}, "run_times": {"this_property": ["Our DFT code, r²SCAN single point (12 atoms, 75 k-points): 7 s on 4 vCPUs (Intel Xeon).", "Our DFT code, HSE06 single point with band energies (12 atoms, 32 k-points, bands at 4 k-points): 28 s on 16 vCPUs (Intel Xeon).", "Our DFT code, r²SCAN single point with band energies (12 atoms, 128 k-points, bands at 4 k-points): 9 s on 4 vCPUs (Intel Xeon).", "Our DFT code, r²SCAN DFPT Γ-point phonons, permittivity and Born charges with their ground state (12 atoms, 75 k-points, further k-points of its own for the field's response): 15 s on 16 vCPUs (AMD EPYC).", "pydefect, finite-size charge corrections, 24 runs: 2 to 5 s each on 4 vCPUs, summing to 61 s.", "Its runs, timed or not, include those on the perfect crystal, and any on an element, but not those behind its hull of competing phases."]}}